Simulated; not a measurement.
{"formula": "Li2Sc2PdPtAl2", "space_group": "P-4m2", "property": "optical response and colour of a metal", "method": {"name": "r²SCAN", "program": "dft", "known_error": "In our tests on 21 metals, its reflectance near 633 nm missed the measured one by 4 percentage points in the median, but by 19 to 28 in copper, TiN and AuAl₂, and in an earlier test by 38 in VN."}, "notes": ["The spectrum is that of independent particles, without local fields or spin–orbit coupling. The free electrons' damping isn't calculated, but taken as 0.1 eV. The transitions between bands are smeared by 0.1 eV, and their lifetimes, which would smooth peaks and dips, are left out.", "A reflectance is a flat surface's at normal incidence, and the colour is that of its mirror reflection in daylight. They and ε are means over polarisations. The film is free-standing and has that mean ε, and the sunlight is AM1.5G. The sphere is far smaller than the wavelength, and a value for a range is a mean over photon energy. The dip is the lowest clear local minimum from 390 to 750 nm, and its place is only rough.", "The lowest plasmon is taken as the first energy at which ε₁ rises through zero with an ε₂ under 2, or under 5 if that zero is sharp. The strongest peak of energy loss can lie far higher."], "structure": {"cell": {"a": 4.476, "c": 6.335}, "sites": [["Li", "1a", 0, 0, 0], ["Li", "1c", 0.5, 0.5, 0.5], ["Sc", "2g", 0, 0.5, 0.251], ["Pd", "1b", 0.5, 0.5, 0], ["Pt", "1d", 0, 0, 0.5], ["Al", "2g", 0, 0.5, 0.7456]], "relaxed_in": "r²SCAN", "starting_structure": "a calculated one from the Open Quantum Materials Database"}, "values": {"unscreened_plasma_energy_of_free_electrons_eV": 3.73, "least_unscreened_plasma_energy_over_polarisations_eV": 3.62, "polarisation_of_plasmon_and_onset": "none, as they are those of the mean ε", "lowest_plasmon_eV": 1.22, "interband_onset_eV": null, "width_of_clear_window_above_plasmon_eV": 0.0, "reflectance_percent": {"450 nm": 52, "550 nm": 47, "633 nm": 47, "650 nm": 44}, "permittivity_at_633_nm": {"ε1": 21, "ε2": 15}, "dip_in_reflectance": {"wavelength_nm": 390, "reflectance_percent": 38}, "interband_ε2": {"0.5 eV": 19, "0.75 eV": 5.8, "1 eV": 3.2, "1.25 eV": 2.4, "1.5 eV": 2.0, "2 eV": 19, "3 eV": 11, "5 eV": 7.4}, "colour_CIELAB": {"L*": 74, "a*": 7, "b*": -3, "C*": 8}, "sunlight_absorbed_by_an_opaque_piece_percent": 53, "daylight_through_a_10_nm_film_percent": 26, "width_of_hyperbolic_range_eV": 0.0, "absorption_of_a_small_sphere_in_water_um2_per_um3": {"400 to 700 nm": 12, "700 to 1350 nm": 10}, "mean_interband_ε2_from_800_to_2500_nm": 4.9}, "ground_state": {"method": "r²SCAN", "program": "dft", "energy_above_hull_meV_per_atom": 0, "magnetic_order": "none"}, "notes_on_the_results": {"notes": ["The free electrons' plasma energy is 3.73 eV (3.8 across c and 3.6 along c). With the transitions between bands, the lowest plasmon lies at 1.22 eV, where the mean ε₁ rises through zero and ε₂, with the free electrons' part, is 3.3. With such a loss a zero counts only if its width is under a fifth of its energy, and this one's width is 0.21 eV, which depends on the assumed damping. By axis, the lowest plasmons are: 1.21 eV across c and 1.22 eV along c.", "Up to 8 eV, the mean ε₂ of the transitions between bands has local peaks of 24 at 2.1 eV, 22 at 2.8 eV and 13 at 5.7 eV. It is already over 1 at 0.3 eV, the lowest energy that is looked at, so no onset is given. It is over 1 at the plasmon, so no clear window, in which it would stay under 1, opens there.", "Between 0.5 and 5 eV, a small sphere of it in water absorbs with its most prominent peak at 1.12 eV, where its cross-section for each volume is 32 μm² per μm³ and ε is −3.5 + 3.6i for the polarisation that absorbs most. By 5 eV that cross-section has risen further, to 50. The sphere's plasmon needs ε₁ near −3.5 and a small ε₂.", "From 4.02 eV to 4.10 eV, ε₁ is negative for one polarisation and positive for another. But to count as hyperbolic it has to be larger in size than ε₂ in both, and no such range is 0.05 eV wide. Within that stretch it comes nearest at 4.04 eV, where ε is 0.44 + 12i across c and −0.37 + 12i along c."]}, "run_times": {"this_property": ["r²SCAN single point with independent-particle optics (8 atoms, 490 k-points, 245-point k-mesh for the optics, 95 bands, k·p interpolation between the k-points): 53 s on 4 vCPUs (Intel Xeon)."]}}